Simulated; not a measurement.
{"formula": "Pd6InAl", "space_group": "P4/mmm", "property": "optical response and colour of a metal", "method": {"name": "r²SCAN", "program": "dft", "known_error": "In our tests on 21 metals, its reflectance near 633 nm missed the measured one by 4 percentage points in the median, but by 19 to 28 in copper, TiN and AuAl₂, and in an earlier test by 38 in VN."}, "notes": ["The spectrum is that of independent particles, without local fields or spin–orbit coupling. The free electrons' damping isn't calculated, but taken as 0.1 eV. The transitions between bands are smeared by 0.1 eV, and their lifetimes, which would smooth peaks and dips, are left out.", "A reflectance is a flat surface's at normal incidence, and the colour is that of its mirror reflection in daylight. They and ε are means over polarisations. The film is free-standing and has that mean ε, and the sunlight is AM1.5G. The sphere is far smaller than the wavelength, and a value for a range is a mean over photon energy.", "The lowest plasmon is taken as the first energy at which ε₁ rises through zero with an ε₂ under 2, or under 5 if that zero is sharp."], "structure": {"cell": {"a": 3.944, "c": 7.844}, "sites": [["Pd", "1a", 0, 0, 0], ["Pd", "1b", 0, 0, 0.5], ["Pd", "4i", 0, 0.5, 0.2621], ["In", "1c", 0.5, 0.5, 0], ["Al", "1d", 0.5, 0.5, 0.5]], "relaxed_in": "r²SCAN", "starting_structure": "a calculated one from the Alexandria database"}, "values": {"unscreened_plasma_energy_of_free_electrons_eV": 5.21, "least_unscreened_plasma_energy_over_polarisations_eV": 5.1, "polarisation_of_plasmon_and_onset": "none, as they are those of the mean ε", "lowest_plasmon_eV": null, "interband_onset_eV": null, "reflectance_percent": {"450 nm": 60, "550 nm": 67, "633 nm": 65, "650 nm": 64}, "permittivity_at_633_nm": {"ε1": -5.8, "ε2": 33}, "interband_ε2": {"0.5 eV": 34, "0.75 eV": 23, "1 eV": 23, "1.25 eV": 25, "1.5 eV": 26, "2 eV": 32, "3 eV": 11, "5 eV": 5.6}, "plasmonic_quality_−ε1/ε2_at_633_nm": 0.17, "colour_CIELAB": {"L*": 85, "a*": -3, "b*": 5, "C*": 6}, "sunlight_absorbed_by_an_opaque_piece_percent": 37, "daylight_through_a_10_nm_film_percent": 17, "width_of_hyperbolic_range_eV": 0.0, "absorption_of_a_small_sphere_in_water_um2_per_um3": {"400 to 700 nm": 15, "700 to 1350 nm": 4.8}, "mean_interband_ε2_from_800_to_2500_nm": 25}, "ground_state": {"method": "r²SCAN", "program": "dft", "energy_above_hull_meV_per_atom": 41, "magnetic_order": "none"}, "notes_on_the_results": {"notes": ["The free electrons' plasma energy is 5.21 eV (5.3 across c and 5.1 along c). The mean ε₁ first rises through zero at 1.25 eV, but with an ε₂ of 26 that is too damped to count as a plasmon. The mean ε has no plasmon up to 24 eV.", "Up to 8 eV, the mean ε₂ of the transitions between bands has local peaks of 34 at 1.8 eV and 6.7 at 4.6 eV. It is already over 1 at 0.3 eV, the lowest energy that is looked at, so no onset is given.", "Between 0.5 and 5 eV, a small sphere of it in water absorbs with its most prominent peak at 4.16 eV, where its cross-section for each volume is 76 μm² per μm³ and ε is −2.0 + 5.3i. The sphere's plasmon needs ε₁ near −3.5 and a small ε₂.", "From 6.34 eV to 6.43 eV, ε₁ is negative for one polarisation and positive for another, and that is the widest of several such stretches. But to count as hyperbolic it has to be larger in size than ε₂ in both, and no such range is 0.05 eV wide. Within that stretch it comes nearest at 6.38 eV, where ε is −0.06 + 3.6i across c and 0.05 + 3.7i along c."]}, "run_times": {"this_property": ["r²SCAN single point with independent-particle optics (8 atoms, 486 k-points, 131 bands, k·p interpolation between the k-points): 71 s on 4 vCPUs (AMD EPYC)."]}}